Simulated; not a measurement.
{"formula": "BaAlSn2", "space_group": "Cmcm", "property": "relaxed structure and formation energy", "method": {"name": "r²SCAN", "program": "dft", "known_error": "On alloys and other crystals with few anions or none in our tests, it missed measured formation enthalpies by 0.05 eV per atom and volumes by 1.5% on average. Its competing phases and elements may have used any of our builds. Put on one zero, their energies agreed within 0.13 meV per atom in nine of ten, but about one magnetic run in fifty ended in another state."}, "notes": ["A learned potential took the relaxation's first steps, and DFT finished it. No distortion of lower symmetry was looked for, except any that an order of spins or orbitals brings, so the crystal may be unstable against one.", "The values with spin–orbit coupling rest on a further run, with no atom moved. All the others leave it out.", "The hull is built from a list of measured and predicted phases of these elements, in the same method. Most of those were relaxed by a learned potential and then loosely by DFT, which in a few left the potential's cell as it was.", "The states at the Fermi level are averaged over about 0.1 eV.", "A label such as Sn1 counts that element's sites, in the structure's order.", "The formation energy is relative to bcc Ba, fcc Al and grey Sn.", "Our list of phases has no other structure of this formula, so none was compared.", "r²SCAN puts grey tin, the reference for Sn, about 0.1 eV per atom too far below white tin, the metal (against the real difference in Mehl et al., arXiv:2010.07168). So a metal's formation energy can be about 0.1 eV too high for each Sn atom, as our fit to measured intermetallics also finds, with a wide scatter. That changes its energy above the hull only where elemental Sn is a competing phase."], "structure": {"cell": {"a": 5.19, "b": 18.678, "c": 5.04}, "sites": [["Ba", "4c", 0, 0.104, 0.25], ["Al", "4c", 0, 0.3175, 0.25], ["Sn", "4c", 0, 0.4622, 0.25], ["Sn", "4c", 0, 0.7502, 0.25]], "relaxed_in": "r²SCAN", "before_relaxation": {"source": "a calculated one from the Alexandria database", "space_group": "Cmcm", "cell": {"a": 5.047, "b": 18.905, "c": 5.188}, "sites": [["Ba", "4c", 0, 0.1042, 0.25], ["Al", "4c", 0, 0.3189, 0.25], ["Sn", "4c", 0, 0.4631, 0.25], ["Sn", "4c", 0, 0.7473, 0.25]]}}, "values": {"formation_energy_eV_per_atom": -0.475, "energy_above_hull_meV_per_atom": 47, "cohesive_energy_eV_per_atom": 3.51, "band_gap_eV": 0.0, "states_at_fermi_level_per_eV_per_atom": 0.37, "unenhanced_sommerfeld_coefficient_mJ_per_K2_per_mol_of_atoms": 0.87, "density_g_per_cm3": 5.46, "volume_Å3_per_atom": 30.54, "magnetic_order": "none", "formation_energy_with_spin_orbit_eV_per_atom": -0.476, "band_gap_with_spin_orbit_eV": 0.0, "states_at_fermi_level_with_spin_orbit_per_eV_per_atom": 0.37, "dimensions_of_bonding": 3, "is_polar": false, "nearest_neighbours_Å": {"Al–Sn": 2.7, "Ba–Sn": 3.71}, "neighbours": {"Ba": "10 Sn (4 at 3.71, 2 at 3.77 and 4 at 3.82 Å) and 5 Al (4 at 3.90 and 1 at 3.99 Å)", "Al": "5 Sn (1 at 2.70, 2 at 2.82 and 2 at 2.88 Å) and 5 Ba (4 at 3.90 and 1 at 3.99 Å)", "Sn1": "1 Al at 2.70 Å, 2 Sn at 2.89 Å and 6 Ba (2 at 3.71 and 4 at 3.82 Å)", "Sn2": "4 Al (2 at 2.82 and 2 at 2.88 Å), 4 Sn at 3.62 Å and 4 Ba (2 at 3.71 and 2 at 3.77 Å)"}, "lowest_mixture_of_other_formulas": [{"formula": "BaSn2", "space_group": "P-3m1", "share_of_atoms": 0.75, "formation_energy_eV_per_atom": -0.696, "structure_is_from": "the Materials Project"}, {"formula": "Al", "share_of_atoms": 0.25}], "energy_above_that_mixture_meV_per_atom": 47}, "notes_on_the_results": {"notes": ["No moments survive from a start with parallel spins."]}, "run_times": {"relaxation_and_ground_state": ["The learned potential PET-MAD, first guess at the structure, which DFT may not use (8 atoms): 12 s on 4 vCPUs (Intel Xeon).", "r²SCAN single point, 4 runs (8 atoms): from 9 s (128 k-points, light settings) to 23 s (384 k-points) on 4 vCPUs (AMD EPYC), summing to 60 s.", "r²SCAN relaxation, 2 runs (8 atoms, 7 steps): 11 s (168 k-points) and 19 s (384 k-points) on 16 vCPUs (AMD EPYC).", "r²SCAN single point with band energies (8 atoms, 224 k-points, bands at 186 k-points): 14 s on 16 vCPUs (AMD EPYC).", "r²SCAN single point with density of states (8 atoms, 100 k-points, 800-point k-mesh for the density of states): 11 s on 16 vCPUs (AMD EPYC).", "r²SCAN+SOC single point with density of states (8 atoms, 100 k-points, 800-point k-mesh for the density of states): 16 s on 16 vCPUs (AMD EPYC).", "Together these used 24 vCPU-minutes."]}}